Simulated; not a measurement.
{"formula": "RbNiPaSe3", "space_group": "Cmcm", "property": "spin–orbit splittings at the band edges", "method": {"name": "r²SCAN with spin–orbit coupling", "program": "dft", "known_error": "In our tests on 11 semiconductors with no atom heavier than tellurium, r²SCAN's split-off energies were typically 5% under the measured ones (in Carrier and Wei, arXiv:cond-mat/0403409), while its gaps are usually too narrow, and its spin splittings have had only one test against measurement (Sakano et al., arXiv:1205.3005)."}, "notes": ["The bands, and so the gap, were made self-consistent with spin–orbit coupling, with no atom moved.", "The crystal has an inversion, which with time reversal keeps every level twofold, so no band's spins are split.", "Coordinates of k are in the reciprocal axes of the conventional cell.", "The remaining notes are on the crystal's structure and ground state.", "Few compounds of Pa have been made, so a missing competing phase is likelier than usual.", "With spin–orbit coupling a gap in r²SCAN+rVV10 is usually too narrow, so it needn't be nearer the real one than the gap without."], "caution": "The crystal's structure or ground state is in some doubt; see the notes after the results.", "values": {"r²SCAN_gap_without_the_coupling_eV": 0.52, "r²SCAN_gap_with_the_coupling_eV": 0.38, "valence_top_at": "zone-boundary point k = (0, 1, 0)", "conduction_bottom_at": "near k = (0.5, 0.17, 0)", "valence_spin_splitting_meV": 0, "valence_spin_splitting_coefficient_α_eV_Å": 0, "conduction_spin_splitting_meV": 0, "conduction_spin_splitting_coefficient_α_eV_Å": 0}, "structure": {"cell": {"a": 4, "b": 15.139, "c": 10.347}, "sites": [["Rb", "4c", 0, 0.2584, 0.25], ["Ni", "4c", 0, 0.5276, 0.25], ["Pa", "4a", 0, 0, 0], ["Se", "4c", 0, 0.9373, 0.25], ["Se", "8f", 0, 0.3771, 0.5665]], "relaxed_in": "r²SCAN+rVV10", "starting_structure": "a calculated one from the Alexandria database"}, "ground_state": {"method": "r²SCAN+rVV10", "program": "dft", "energy_above_hull_meV_per_atom": 0, "magnetic_order": "none"}, "notes_on_the_results": {"notes": ["Without the coupling, neither edge is a threefold level that lies clear of the other bands, so no split-off energy is given.", "The remaining notes are on the crystal's structure and ground state.", "At its size, the gap in r²SCAN+rVV10 is typically 20 to 40% too narrow, by our tests, and can be under half the real one."]}, "run_times": {"this_property": ["r²SCAN single point, 2 runs (12 atoms): 19 s (48 k-points) and 31 s (120 k-points) on 4 vCPUs (Intel Xeon).", "r²SCAN single point with band energies (12 atoms, 80 k-points, bands at 100 k-points): 13 s on 16 vCPUs (Intel Xeon).", "r²SCAN single point with band energies (12 atoms, 80 k-points, bands at 18 k-points): 42 s on 4 vCPUs (Intel Xeon).", "r²SCAN+SOC single point with band energies (12 atoms, 81 k-points, with a search for the band edges over many further k-points): 28 s on 16 vCPUs (Intel Xeon).", "Together these used 17 vCPU-minutes."]}}